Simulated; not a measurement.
{"formula": "Rb2SnSi3O9", "space_group": "P6_3/m", "property": "Mössbauer parameters", "of": {"nucleus": "119Sn"}, "method": {"name": "r²SCAN", "program": "dft", "known_error": "In our tests its isomer shifts missed 27 measured ones by 0.12 mm/s on average, and its splittings were typically a quarter off, and too large for tin(II)."}, "notes": ["The parameters are for atoms at rest. Velocities are for the γ ray of 23.87 keV. The splitting has the sign of eQVzz, for the excited level's tabulated quadrupole moment Q of −132 mb (Stone, IAEA, INDC(NDS)-0833, 2021).", "The isomer shift is against CaSnO₃ or SnO₂, from the density at the nucleus by a straight line that is fitted to the measured shifts of 27 sites. How well it ranks similar crystals hasn't been tested.", "Spin–orbit coupling is left out, which can move the gradients at and beside Sn. In our tests it moved some heavy elements' by next to nothing, and Bi's in Bi₂Se₃ by over half.", "The remaining notes are on the crystal's structure and ground state.", "The gap in r²SCAN is typically 20 to 30% too narrow, by our tests."], "structure": {"cell": {"a": 7.002, "c": 10.079}, "sites": [["Rb", "4f", "1/3", "2/3", 0.0595], ["Sn", "2b", 0, 0, 0], ["Si", "6h", 0.3834, 0.1369, 0.25], ["O", "6h", 0.4959, 0.4073, 0.25], ["O", "12i", 0.0322, 0.7769, 0.6141]], "relaxed_in": "r²SCAN", "starting_structure": "a measured one from the Crystallography Open Database"}, "values": {"sites": {"Sn": {"isomer_shift_mm_per_s": -0.26, "quadrupole_splitting_mm_per_s": 0.18, "Vzz_1e21_V_per_m2": -2.22, "asymmetry": 0, "Vzz_axis": "along c"}}}, "ground_state": {"method": "r²SCAN", "program": "dft", "energy_above_hull_meV_per_atom": 0, "magnetic_order": "none"}, "notes_on_the_results": {"notes": ["By Löwdin's projections, Sn's valence shell holds 0.74 s and 1.42 p electrons, of which the p orbital along the axis of Vzz holds 0.47 electrons, and the two across it 0.47 each on average. These counts move charge from anions to cations, so they compare only between sites with like neighbours, and to about 0.03 electron. In our tests an imbalance of under 0.2 electron followed the gradient poorly. In a few test crystals an s electron was worth about +3.6 mm/s of shift, and a p electron −0.4."]}, "run_times": {"this_property": ["r²SCAN single point with electric field gradients (30 atoms, 108 k-points): 9 s on 16 vCPUs (AMD EPYC).", "r²SCAN single point (30 atoms, 108 k-points): 15 s on 16 vCPUs (AMD EPYC).", "Together these used 6.4 vCPU-minutes."]}}